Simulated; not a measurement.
{"formula": "HgP2", "space_group": "Pna2_1", "property": "second-order optical susceptibility", "method": {"name": "r²SCAN perturbation theory to third order, for the electrons at low frequency with the ions held", "program": "The DFT code, with our own scripts for the figures over directions", "known_error": "In our tests on CdTe, ZnGeP₂, GaAs and ZnO, whose gaps in r²SCAN are under 1.5 eV, the largest entries were 1.2, 1.2, 1.35 and 3.2 times those measured with infrared light (ZnO's by Zu et al., arXiv:2304.14532), and a smaller entry was far rougher."}, "notes": ["The response has local fields but no excitons, and keeps r²SCAN's own gap, which is about 1.5 eV on its k-mesh, though a mesh can miss the band edges.", "d is half of χ⁽²⁾, in Voigt's notation with x, y and z along a, b and c. Symmetry, and Kleinman's at low frequency, gives the entries that aren't listed, and all change sign in the inverted crystal.", "A powder's d is Kurtz and Perry's root mean square over orientations, which ignores phase matching. The largest d is a size, without its sign.", "The tests that give the known error had no compound of Hg.", "The values leave out spin–orbit coupling.", "The remaining notes are on the crystal's structure and ground state.", "The gap in r²SCAN is typically 20 to 30% too narrow, by our tests."], "structure": {"cell": {"a": 9.863, "b": 5.447, "c": 5.154}, "sites": [["Hg", "4a", 0.1582, 0.1092, 0], ["P", "4a", 0.0082, 0.7289, 0.1547], ["P", "4a", 0.1195, 0.437, 0.3492]], "relaxed_in": "r²SCAN", "starting_structure": "a calculated one from the Open Quantum Materials Database"}, "values": {"powder_d_pm_per_V": 23.5, "largest_d_with_pump_and_harmonic_polarised_alike_pm_per_V": 40.3, "light_polarised_for_that_d": "along c", "d_pm_per_V": {"d33": -40.3, "d31": 30.9, "d32": -4.7}, "refractive_indices_for_light_polarised": {"along a": 3.422, "along b": 3.429, "along c": 3.39}, "miller_ratio_pm_per_V": 0.019}, "ground_state": {"method": "r²SCAN", "program": "dft", "energy_above_hull_meV_per_atom": 0, "magnetic_order": "none"}, "notes_on_the_results": {"notes": ["Miller's ratio is the powder's d over the cube of the mean linear susceptibility. The run bounds its own numerical error at 0.09 pm/V in an entry of d."]}, "run_times": {"this_property": ["r²SCAN DFPT Raman tensors and χ⁽²⁾ with their ground state (12 atoms, 75 k-points, 360-point k-mesh for the density and further k-points of its own for the field's response): 6.0 min on 16 vCPUs (AMD EPYC)."]}}